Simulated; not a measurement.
{"formula": "SrZr6O2F22", "space_group": "P6_3mc", "property": "point defect", "of": {"defect": "Zr on Sr's site"}, "method": {"name": "r²SCAN supercell at one k-point, searched from several starting structures in PBEsol, corrected for its size, and set against HSE06's band edges", "program": "VASP 6.6.1, with our DFT code for the band edges and the permittivity, and pydefect 0.10.1 for the correction"}, "notes": ["Charges from +2 to −2 were calculated, in a supercell of 186 atoms whose images lie 13.0 Å apart. There, at one mean-value k-point, away from Γ, VASP relaxed 20 defect structures with PBEsol, and then, with r²SCAN, the best at each charge that the defect held. A relaxation stops, often at its first step in the second functional, once it is predicted to gain under 4 meV more in the first or 8 meV in the second, and that gain is counted. One that runs out of steps may have up to 50 meV left. The size correction (after Kumagai and Oba) uses a static permittivity of 11 to 32 by axis.", "Where Zr has a partly filled d or f shell, its levels are less sure, since r²SCAN misplaces such a shell.", "The remaining notes are on the crystal's structure and ground state.", "The gap of a halide in r²SCAN is typically 25 to 35% too narrow, by our tests."], "caution": "Some of these results are doubtful; see the notes after them.", "values": {"host_band_gap_eV": 6.78, "stable_charges": [2, 1], "further_charges_may_be_stable": true, "transition_levels": [{"charges": "+2/+1", "above_valence_band_eV": null, "below_conduction_band_eV": null}], "formation_energy_with_fermi_level_at_valence_band_top_eV": {"+2": -9.51, "+1": null}, "formation_energy_with_fermi_level_in_mid_gap_eV": -2.74, "growth_for_these_energies": {"favours_the_defect": "most", "chemical_potentials_from_elements_at_0_K_eV": {"Zr": -0.4, "Sr": -3.55}, "in_equilibrium_with": ["solid ZrF₄ from the Materials Project", "solid ZrO (structure by analogy)", "solid ZrO₂ from the Materials Project"]}, "opposite_growth": {"chemical_potentials_from_elements_at_0_K_eV": {"Zr": -9.4, "Sr": -7.67}, "in_equilibrium_with": ["O₂ gas at 1000 K and 1 bar", "solid ZrF₄ from the Materials Project", "solid SrZrF₆ from the Materials Project"], "adds_to_formation_energy_eV": 4.88}, "unpaired_electrons": {"+2": 0, "+1": 1}}, "structure": {"cell": {"a": 7.51, "c": 15.03}, "sites": [["Sr", "2b", "1/3", "2/3", 0.0069], ["Zr", "6c", 0.1731, 0.8269, 0.3751], ["Zr", "6c", 0.1791, 0.8209, 0.652], ["O", "2b", "1/3", "2/3", 0.3535], ["O", "2b", "1/3", "2/3", 0.6772], ["F", "2a", 0, 0, 0.3074], ["F", "6c", 0.1135, 0.8865, 0.118], ["F", "6c", 0.1244, 0.8756, 0.9275], ["F", "6c", 0.1971, 0.8029, 0.5148], ["F", "6c", 0.4918, 0.5082, 0.1143], ["F", "6c", 0.493, 0.507, 0.9114], ["F", "12d", 0.0019, 0.331, 0.7635]], "relaxed_in": "r²SCAN", "starting_structure": "a guess, made by putting other elements into another crystal's structure, and relaxing or resizing it with learned potentials"}, "ground_state": {"method": "r²SCAN", "program": "our DFT code", "energy_above_hull_meV_per_atom": 0, "magnetic_order": "none"}, "notes_on_the_results": {"notes": ["The perfect crystal gains by a distortion that a defect or a carrier set off in another calculation, so it is probably unstable at 0 K, and these numbers are for the undistorted form.", "Aligned by the mean electrostatic potential, HSE06's valence-band top lies 0.80 eV below r²SCAN's, and its conduction-band bottom 0.49 eV above r²SCAN's, whose gap is 5.48 eV with the supercell's settings. Unless it is said below, a deep level stays put while those edges move, so its depth changes by that edge's shift.", "It isn't known whether the defect can turn negative.", "At a charge of +2, it has 9 F at 2.04 to 3.10 Å, where Sr had 9 F at 2.53 to 2.97 Å. At a charge of +1 the defect has the localised electron. 89% of its orbital is on one Zr. The Zr's 6 bonds to F, of 2.04 to 2.10 Å, lengthen by between 0.12 and 0.24 Å.", "The following capture's numbers are only for information, and aren't settled, since the energy of one of its two charges isn't. At a charge of +1 the defect can capture a hole from the valence-band top, which frees 4.96 eV. The atoms then move, by 3.1 amu^½ Å in mass-weighted distance, and give 1.96 eV to phonons, so the emission peaks at 3.00 eV. Of that relaxation, 0.48 eV is the correction for the cell's size, mostly for the ions' polarisation beyond it. The motion and its forces are only those within the cell. By the forces that set off that motion, the phonons' mean energy is 47 meV, and so the Huang–Rhys factor is 41. That makes the band 0.72 eV wide at half its height in the cold, and 0.84 eV at 300 K. The two states' parabolas cross 1.1 eV up, which is the classical barrier to capture without light. Any error in HSE06's gap passes into these energies.", "These further numbers aren't settled. By r²SCAN's own states, at +2, +1 and 0, without the trapped one, the metastable (+1/0) lies 1.01 eV below the conduction-band bottom, and (+2/0) lies 0.87 eV below the conduction-band bottom.", "At a charge of +1 the electron settles deeply on Zr, whose empty d levels r²SCAN may put far too low, so that charge's energy and levels aren't settled. Whether a charge more negative than +1 is stable isn't known, since that turns on an energy that this method can't give.", "These numbers aren't settled, and are only for information. With the Fermi level at the valence-band top, the formation energy came out at −4.55 eV at a charge of +1 and 2.12 eV or less at 0. A bound isn't a run's energy, but that of the next charge with a weakly bound carrier added. A localised carrier's energy is from an orbital of the distorted cell without it, and moves with its band edge from r²SCAN to HSE06. Counted from the valence-band top, the runs put the level (+2/+1) at 4.96 eV.", "F₂ and O₂ are taken as no richer than at 1000 K and 1 bar, and all else is at 0 K. With the Fermi level less than 4.76 eV above the valence-band top its energy is below zero, so it would form until it had pushed the Fermi level back.", "Only the nearest neighbours are listed, so longer bonds may be left out. HSE06 often makes so wide a gap too narrow, by a few tenths of an eV or, in the widest, by over 2 eV, so levels may lie further from one edge or both than is given, and one just inside the true gap may be missed. The edges' error also passes into the formation energies of charged states, and of those with a shallow or localised carrier."], "on_the_method": {"known_error": "This sort of defect wasn't checked systematically, but donors' levels deeper than 0.1 eV were 0.4 eV from measured ones on average, and anion vacancies' 0.6 eV; formation energies were 0.5 eV off for Schottky and Frenkel pairs, nearly all in halides, and a like calculation of neutral oxygen vacancies was 0.8 eV off."}}, "run_times": {"this_property": ["Our DFT code, r²SCAN single point (62 atoms, 18 k-points): 38 s on 4 vCPUs (AMD EPYC).", "Our DFT code, HSE06 single point with band energies (62 atoms, 18 k-points, bands at 1 k-point): 3.6 min on 32 vCPUs (AMD EPYC).", "Our DFT code, r²SCAN single point with band energies (62 atoms, 32 k-points, bands at 4 k-points): 21 s on 16 vCPUs (AMD EPYC).", "Our DFT code, r²SCAN DFPT Γ-point phonons, permittivity and Born charges with their ground state (62 atoms, 18 k-points, further k-points of its own for the field's response): 4.3 min on 16 vCPUs (AMD EPYC).", "pydefect, finite-size charge corrections, 21 runs: 2 to 5 s each on 4 vCPUs, summing to 61 s.", "Its runs, timed or not, include those on the perfect crystal, and any on an element, but not those behind its hull of competing phases."]}}